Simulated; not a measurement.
{"formula": "GaCr3HfSe8", "space_group": "R3m", "property": "piezoelectric response", "method": {"name": "r²SCAN, from the Berry phases and stresses of strained cells, the Born charges and the vibrations at Γ, at 0 K, with those charges from Berry phases, and with the electronic permittivity in PBEsol+U (U = 2.8 eV on Cr), in its magnetic order", "program": "dft", "known_error": "In our tests of r²SCAN on three crystals like wurtzite, d₃₃ was 2 to 20% from the measured one, and a soft crystal's coefficients, or those whose electrons' and atoms' parts largely cancel, can be much further off; none of those tests was on a magnet."}, "notes": ["The coefficients are the independent ones of one domain, in Voigt's notation, with x along a and y in the plane of a and b. e is for a held strain, and d for a free crystal. Both change sign in the inverted crystal.", "The values leave out spin–orbit coupling.", "The remaining notes are on the crystal's structure and ground state.", "With spin–orbit coupling a gap in r²SCAN is usually too narrow, so it needn't be nearer the real one than the gap without.", "r²SCAN can choose the wrong magnetic order, or give one to a crystal that really has none."], "caution": "Some of these results are doubtful; see the notes after them.", "values": {"largest_longitudinal_e_C_per_m2": 0.16, "largest_longitudinal_d_pC_per_N": 1.9, "largest_shear_d_pC_per_N": 4.5, "size_of_hydrostatic_d_pC_per_N": 2.1, "largest_longitudinal_g_mV_m_per_N": 13.9, "largest_thickness_coupling_k2_percent": 0.2, "largest_shear_thickness_coupling_k2_percent": 0.4, "largest_clamped_film_e31f_C_per_m2": 0.19, "largest_harvesting_figure_GPa": 0.28, "e_C_per_m2": {"e15": -0.12, "e22": 0.09, "e31": 0.1, "e33": 0.16}, "d_pC_per_N": {"d15": -4.0, "d22": 1.0, "d31": 0.4, "d33": 1.3}, "elastic_constants_GPa": {"C11": 104, "C12": 36.1, "C13": 30.8, "C33": 103, "C44": 27.7, "C14": 6.2}}, "structure": {"cell": {"a": 7.465, "c": 18.258}, "sites": [["Ga", "3a", 0, 0, 0], ["Cr", "9b", 0.1586, 0.8414, 0.4594], ["Hf", "3a", 0, 0, 0.6058], ["Se", "3a", 0, 0, 0.3826], ["Se", "3a", 0, 0, 0.8662], ["Se", "9b", 0.1557, 0.8443, 0.7123], ["Se", "9b", 0.1647, 0.8353, 0.2012]], "relaxed_in": "r²SCAN", "starting_structure": "a guess, made by putting other elements into another crystal's structure, and relaxing or resizing it with learned potentials"}, "ground_state": {"method": "r²SCAN", "program": "dft", "energy_above_hull_meV_per_atom": 8, "magnetic_order": "antiferromagnetic"}, "notes_on_the_results": {"notes": ["Perturbation theory here doesn't take r²SCAN with spin, so the electronic permittivity, on which k² and g rest in part, is PBEsol+U's. HSE06 gave no electronic permittivity. The response to a field didn't converge with the k-points of our usual mesh, and no finer one was run. So PBEsol stood in for HSE06, with a U of 2.8 eV on Cr. In our tests PBEsol+U's value was 8 to 34% above HSE06's in seven magnets, and 81% in one with a narrow gap, so it doesn't compare well with another crystal's in HSE06.", "The longitudinal e is largest in size along c, at +0.16 C/m². Of that, +0.18 comes from the electrons with the atoms held, and −0.02 from the atoms' shifts.", "A plate's most nearly longitudinal thickness vibration has a coupling k² of up to 0.2%, with the plate's normal along c. Along it, the static permittivity with the cell held is 14.9, and the stiffness against stretching is 103 GPa. A shear thickness vibration's k² is up to 0.4%, with the normal along a. Its motion is along (x, y, z) = (0.00, 0.85, 0.52), with an e of 0.14 C/m² in size and a stiffness at zero field of 37.8 GPa. The static permittivity along that normal is 15.5.", "In a film that its substrate holds in the plane, the transverse coefficient e₃₁,f, which is the charge on its faces for a stretch in the plane, is up to 0.19 C/m² in size, with the film's normal along (x, y, z) = (0.00, 0.74, 0.67). With that normal, e₃₁,f is +0.19 C/m² for a stretch along (x, y, z) = (0.00, −0.67, 0.74), against −0.02 for one across that. Of the +0.19, +0.16 comes from the electrons with the atoms held, and +0.03 from the atoms' shifts. The harvesting figure e₃₁,f²/ε is up to 0.28 GPa, with the normal along (x, y, z) = (0.00, 0.74, 0.68), where the film's relative permittivity is 15.2.", "In size, the largest longitudinal d is 1.9 pC/N, along (x, y, z) = (0.00, −0.91, 0.41). The largest voltage coefficient g of a plate with electrodes on its faces, which is d over the free crystal's permittivity, both along its normal, is 13.9 mV m/N, along (x, y, z) = (0.00, −0.91, 0.41). The largest shear coefficient of any cut is 4.5 pC/N in size, with the field along a, and the shear in a plane that contains the field. The hydrostatic coefficient, which is the polarisation that an equal pressure on all sides gives, is 2.1 pC/N in size. For a field along the polar axis, in whichever sense gives the larger result, the least of the three principal strain coefficients is 0.4 pC/N. That is no further from zero than its error of 0.8 pC/N, so its sign isn't settled.", "For comparison, the crystal was relaxed again and calculated wholly in PBEsol, with a U of 2.8 eV on Cr. Its volume there is 2.1% smaller. Its gap on the k-mesh is then 0.43 eV. That gives a largest longitudinal e of 0.10 C/m² and d of 1.8 pC/N. That relaxation, and any run in PBEsol with phonons or Berry phases, count in this record's times, but not in its values.", "The remaining notes are on the crystal's structure and ground state.", "The ground state's band edges weren't searched for again with spin–orbit coupling, so its gap with that may be too wide.", "Without a U, the gap in r²SCAN of a compound with moments on an open d shell can be several times too narrow."]}, "run_times": {"this_property": ["r²SCAN finite-difference Γ-point phonons with their ground state (26 atoms, 64 k-points, spin-polarised): 10 min on 16 vCPUs (AMD EPYC).", "r²SCAN single point with Berry-phase polarisation, 26 runs (26 atoms, spin-polarised): from 74 s to 8.3 min (both of those: 5×5×5 k-mesh) on 16 vCPUs, summing to 91 min.", "HSE06 single point (26 atoms, 16 k-points, spin-polarised): 2.5 min on 16 vCPUs (Intel Xeon).", "HSE06 DFPT permittivity and Born charges with their ground state (26 atoms, 16 k-points, spin-polarised): 73 min on 32 vCPUs (Intel Xeon).", "PBEsol+U single point, 6 runs (26 atoms, 25 k-points, spin-polarised): 25 to 80 s each on 4 vCPUs (AMD EPYC), summing to 4.7 min.", "PBEsol+U single point, 3 runs (26 atoms, spin-polarised): from 16 s (64 k-points) to 22 s (128 k-points) on 16 vCPUs, summing to 56 s.", "PBEsol+U search for the lowest filling of the orbitals (26 atoms, 4 k-points, spin-polarised, light settings): 13 s on 4 vCPUs (AMD EPYC).", "PBEsol+U single point with band energies, 4 runs (26 atoms, spin-polarised): from 14 s (64 k-points, bands at 3 k-points) to 57 s (108 k-points, bands at 39 k-points) on 16 vCPUs, summing to 2.7 min.", "PBEsol+U DFPT permittivity and Born charges with their ground state (26 atoms, 64 k-points, further k-points of its own for the field's response, spin-polarised): 6.3 min on 16 vCPUs (Intel Xeon).", "PBEsol+U relaxation (26 atoms, 32 k-points, spin-polarised, 6 steps): 29 s on 16 vCPUs (AMD EPYC).", "PBEsol+U DFPT Γ-point phonons, permittivity and Born charges with their ground state (26 atoms, 108 k-points, further k-points of its own for the field's response, spin-polarised): 57 min on 16 vCPUs (Intel Xeon).", "PBEsol+U single point with Berry-phase polarisation, 5 runs (26 atoms, 6×6×6 k-mesh, spin-polarised): 1.8 to 4.2 min each on 16 vCPUs, summing to 17 min.", "Together these used 89 vCPU-hours."]}}